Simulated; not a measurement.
{"formula": "RbAgPdF5", "space_group": "Imma", "property": "electric field gradients and quadrupole couplings", "method": {"name": "r²SCAN", "program": "dft", "known_error": "In our tests on 74 crystals, none a known magnet or with a U, 83 quadrupole couplings lay typically 10% from the measured ones, but small ones can be far off, and in four salts with nearly degenerate d orbitals Fe's Mössbauer splittings were mostly 1.6 to 3 times too large."}, "notes": ["The gradients are for atoms at rest. Vzz is the tensor's principal value of largest size. A coupling is the size of eQVzz/h, for the isotope's tabulated quadrupole moment Q (Stone, IAEA, INDC(NDS)-0833, 2021). A site's number counts its element's sites in the structure's order.", "The gradients are those of the magnetic state, whose order, uneven filling of the orbitals or slight distortion can give a site a gradient or an asymmetry that the structure's symmetry forbids. Where it makes a site's atoms differ, the largest is given. An NQR line leaves out the hyperfine field of that order, which would split it.", "The remaining notes are on the crystal's structure and ground state.", "Without a U, r²SCAN can turn an insulating oxide or halide with moments into a metal.", "r²SCAN can give a metal moments that are too large, or that the real one lacks, and can choose the wrong order."], "caution": "Some of these results are doubtful; see the notes after them.", "values": {"sites": {"Rb": {"Vzz_1e21_V_per_m2": -3.51, "asymmetry": 0.45, "Vzz_axis": "along b", "isotope": "87Rb", "quadrupole_coupling_size_MHz": 11.3, "highest_NQR_line_MHz": 5.85}, "Ag": {"Vzz_1e21_V_per_m2": 13.9, "asymmetry": 0.01}, "Pd": {"Vzz_1e21_V_per_m2": null}, "F1": {"Vzz_1e21_V_per_m2": 13.8, "asymmetry": 0.3}, "F2": {"Vzz_1e21_V_per_m2": 15.5, "asymmetry": 0.33}}}, "structure": {"cell": {"a": 6.377, "b": 7.743, "c": 11.015}, "sites": [["Rb", "4e", 0, 0.25, 0.5863], ["Ag", "4a", 0, 0, 0], ["Pd", "4c", 0.25, 0.25, 0.25], ["F", "4e", 0, 0.25, 0.9212], ["F", "16j", 0.2225, 0.0726, 0.3749]], "relaxed_in": "r²SCAN", "starting_structure": "a calculated one, made by putting other elements into a structure from the Materials Project or the Crystallography Open Database and relaxing it with the learned potential PET-OMat"}, "ground_state": {"method": "r²SCAN", "program": "dft", "energy_above_hull_meV_per_atom": 55, "magnetic_order": "ferromagnetic"}, "notes_on_the_results": {"notes": ["In 10²¹ V/m², Vzz comes out as −10.9 (asymmetry 0.04) at Pd. That isn't given as a value, since it's what is left of large parts that cancel, on which our codes have disagreed.", "At Ag, F1 and F2, a coarser mesh of k-points may change the gradient by up to a quarter, or by 0.04 × 10²¹ V/m² where it is small."]}, "run_times": {"this_property": ["r²SCAN single point with electric field gradients, 2 runs (16 atoms, spin-polarised): 88 s (384 k-points) and 2.0 min (700 k-points) on 16 vCPUs (Intel Xeon)."]}}